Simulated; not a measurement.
{"step": "SiFN(CH3)2* → SiN(CH3)2* + F*", "face": "TaSi₂(10-12)", "about": "Part of a network of reactions for the thermal atomic layer deposition of TaSi2 on itself. The slab was cut from the crystal at rev-vdW-DF2's lattice (a = 4.800, c = 6.586 Å), and is 7.6 Å thick, with its lowest 52% of atoms held and Si outermost. In rev-vdW-DF2 it had the lowest surface energy of 24 endings of 6 low-index faces that aren't polar, each in its smallest cell, at chemical potentials midway between those of the film's equilibria with its two neighbouring solids. In rev-vdW-DF2's tests of this slab with Cl, CO and an adatom, a finer k-mesh than the energies' moved an energy of adsorption by up to 0.009 eV (0.6%), a wider cell (where the site was the same) by 0.01 eV (0.7%), and more held layers by 0.06 eV (3.8%), where the percentages are of those energies' mean size.", "method": "Plane-wave PAW DFT in our DFT code. rev-vdW-DF2 made the structures and vibrations, from starts that learned potentials proposed, and r²SCAN+rVV10, optB88-vdW and RPBE are single points on those structures. optB88-vdW is close kin to rev-vdW-DF2, so their agreement shows little, and RPBE has no dispersion, so it binds large fragments too weakly. A star marks what is adsorbed. Each fragment is alone in its cell on a clean face, where a film that grows is crowded and rough. Energies are electronic, with no zero-point energy unless they say so. The slab is Ta27Si60, with its lowest 45 atoms held, in a cell of 1.53 nm² by 25 Å, with a dipole correction. Its k-mesh is 2×2 shifted for structures and 3×3 shifted for energies, which are extrapolated from a Gaussian smearing of 0.2 eV. Each energy had a search for lower electronic states. rev-vdW-DF2's also tested for a magnet, and the other methods have spin only where it found one. Wavenumbers are with the slab held still, so by the reduced mass the stretch of a bond to one of its atoms is too low, by up to about half where that atom is much the lighter. Reactants and products are each at their lowest found, and apart, from runs that aren't among those timed here. Atoms count as bonded within 1.22 times the sum of their covalent radii plus 0.1 Å, and hollows of different stacking aren't told apart.", "search": "The learned potential PET-MAD began 18 scans and 40 guesses with the bonds half made, and refined the lowest, which it also tried at 24 other places. Another learned potential climbed from 32 copies of the lowest tops. DFT tried 3 of the lowest paths, and a lower one may exist. Moves between sites and conformers are taken to be faster than the step. One calculator jumped between all these structures, which is the likely cause of any warning on its trajectory's energy.", "known_errors": ["Against 15 barriers of small molecules on Ru, Rh, Ir and NiAl, derived from measurements (three are those of functionals that match molecular beams, one of them RPBE), the mean absolute error was 0.41 eV (46% of the mean size) in rev-vdW-DF2, 0.50 (55%) in r²SCAN+rVV10, 0.35 (39%) in optB88-vdW and 0.16 (18%) in RPBE. On average rev-vdW-DF2 put the 7 from the gas 0.56 eV (77%) too low, the 5 splittings on the surface 0.29 eV (31%) too low and the 3 recombinations 0.28 eV (22%) too high. In rev-vdW-DF2, 29 differences between them of over 0.2 eV (0.87 on average) were 58% off, and 86% had the right sign. So rev-vdW-DF2 missed our pass mark (0.2 eV and 25%, with differences under 50% off and 85% right in sign). RPBE met it. Trends between faces are barely tested. No measured case had a halogen, a precursor or a large ligand, or was on Mo or a silicide.", "A random 162 steps were searched again on PET-MAD alone, about three times as hard and from another seed. In rev-vdW-DF2 its top was over 0.1 eV lower (about 14% of a typical barrier) in 24, and that much higher in 11. Only 10 of the lower ones were converged saddles that lead to the products, and those were at most 0.5 eV lower.", "As a test of the program alone, VASP made r²SCAN+rVV10 single points on the same structures for 1099 steps of smaller fragments without spin. Its barriers differed from our DFT code's by a mean 0.004 eV (0.6% of their mean size), and by at most 0.03."], "outcome": "The top is a saddle that was converged on DFT's forces, with a negative curvature along its mode. DFT relaxations from its two sides gave the structures before and after it. Those could stop at 0.05 eV/Å, so either may be a shelf and no true minimum.", "top_above_the_reactants_eV": {"rev-vdW-DF2": 0.96, "r²SCAN+rVV10": 1.11, "optB88-vdW": 0.95, "RPBE": 0.83, "range": "0.28 eV, 29% of their mean size (0.16 eV without RPBE)"}, "reaction_energy_eV": {"rev-vdW-DF2": 0.25, "r²SCAN+rVV10": 0.3, "optB88-vdW": 0.22, "RPBE": -0.07, "range": "0.37 eV, 176% of their mean size (0.08 eV without RPBE)", "signs": "differ, but only by RPBE's"}, "rates": {"about": "By transition-state theory, at kT/h over the highest in free energy of the top and the two sides, with no tunnelling, diffusion or count of equivalent paths. Where two fragments meet, a constant is per site, and is to be multiplied by both coverages. The adsorbate's atoms vibrate harmonically on a rigid slab, with imaginary modes and those under 50 cm⁻¹ raised to that, which understates the entropy of what is loosely bound.", "°C": [200, 300, 400], "forward": {"rev-vdW-DF2_zero_point_change_to_the_top_eV": -0.06, "rev-vdW-DF2_prefactor_over_the_top_at_300_°C_per_s": "5.2e+13", "log10_rate_constant_per_s": {"rev-vdW-DF2": [4.0, 5.7, 7.0], "r²SCAN+rVV10": [2.5, 4.5, 5.9], "optB88-vdW": [4.2, 5.9, 7.1], "RPBE": [5.4, 6.9, 8.0], "range": [2.9, 2.4, 2.1], "range_without_RPBE": [1.7, 1.4, 1.2]}}, "backward": {"rev-vdW-DF2_zero_point_change_to_the_top_eV": -0.01, "rev-vdW-DF2_prefactor_over_the_top_at_300_°C_per_s": "1.7e+12", "log10_rate_constant_per_s": {"rev-vdW-DF2": [4.8, 6.1, 7.0], "r²SCAN+rVV10": [3.7, 5.2, 6.3], "optB88-vdW": [4.6, 6.0, 6.9], "RPBE": [2.8, 4.5, 5.6], "range": [2.0, 1.6, 1.4], "range_without_RPBE": [1.1, 0.9, 0.7]}}}, "in_rev-vdW-DF2": {"apart": {"SiFN(CH3)2*": "N to 1 Si; Si to 1 Si and 2 Ta", "SiN(CH3)2*": "Si to 3 Si and 2 Ta", "F*": "F to 1 Si"}, "along_the_path": {"before": {"eV_against_the_top_on_the_structures_mesh": -0.68, "parting_Si10–F11_Å": 1.64, "bonded": "N to 1 Si; Si to 2 Si and 2 Ta"}, "top": {"eV_against_the_top_on_the_structures_mesh": 0.0, "parting_Si10–F11_Å": 1.79, "bonded": "Si to 1 Si and 2 Ta; F to 1 Si"}, "after": {"eV_against_the_top_on_the_structures_mesh": -0.74, "parting_Si10–F11_Å": 3.23, "bonded": "Si to 2 Si and 2 Ta; F to 1 Si"}}, "at_the_top": {"bonds_to_the_slab_Å": {"Si10–Si(s)": [2.6], "Si10–Ta(s)": [2.61, 2.67], "F11–Si(s)": [2.13]}, "own_bonds_Å": {"C1–N5": 1.46, "N5–C6": 1.46, "N5–Si10": 1.74, "Si10–F11": 1.79}, "bader_charge_e": -0.49, "bader_charges_e": {"C1": 0.33, "N5": -1.42, "C6": 0.33, "Si10": 1.1, "F11": -0.88}, "work_function_eV": {"clean": 4.94, "with_it": 4.61}, "d_band_centre_of_the_bonded_atoms_when_clean_eV": 0.59, "largest_move_of_a_slab_atom_Å": 0.1, "wavenumbers_cm-1": "108i 56 77 79 106 147 161 183 210 243 327 346 398 495 648 951 1038 1072 1116 1130 1244 1388 1411 1412 1428 1440 1460 2884 2888 2932 2942 2984 2997", "structure_Å": "C1 0.00 0.00 2.67; H2 -0.87 0.17 2.02; H3 -0.34 -0.57 3.55; H4 0.37 0.98 3.01; N5 1.06 -0.70 1.94; C6 2.23 -0.93 2.79; H7 3.01 -1.47 2.24; H8 2.65 0.04 3.12; H9 1.96 -1.51 3.69; Si10 0.72 -1.79 0.63; F11 0.02 -3.17 1.54; Ta(s) -0.82 -1.63 -1.54; Ta(s) 2.24 -2.82 -1.21; Si(s) -0.19 -3.99 -0.41"}}, "run_times": ["a search for a fragment's poses with the learned potential PET-MAD (98 atoms): 1,025 s on 16 vCPUs (Intel Xeon).", "a search for a step's saddles with the learned potential PET-MAD (98 atoms): 1,348 s on 16 vCPUs (AMD EPYC).", "rev-vdW-DF2 search for a saddle and its ends in our DFT code, with the learned potential PET-MAD choosing the steps, 2 runs (98 atoms): 744 to 1,123 s each on 16 vCPUs (AMD EPYC).", "rev-vdW-DF2 relaxation of a slab in our DFT code (87 atoms): 36 s on 16 vCPUs (AMD EPYC).", "rev-vdW-DF2 single point on a slab in our DFT code, with a search for lower electronic states, 3 runs (87 to 98 atoms): 24 to 409 s each on 16 vCPUs (AMD EPYC, Intel Xeon).", "r²SCAN+rVV10 single point on a slab in our DFT code, with a search for lower electronic states, 2 runs (87 to 98 atoms): 135 to 339 s each on 16 vCPUs (AMD EPYC, Intel Xeon).", "optB88-vdW single point on a slab in our DFT code, with a search for lower electronic states, 2 runs (87 to 98 atoms): 43 to 83 s each on 16 vCPUs (AMD EPYC).", "RPBE single point on a slab in our DFT code, with a search for lower electronic states, 2 runs (87 to 98 atoms): 48 to 58 s each on 16 vCPUs (AMD EPYC).", "searches for saddles and their ends with a learned potential, and not DFT (98 atoms): 20 s on one shared H100.", "rev-vdW-DF2 force constants of an adsorbate by finite differences in our DFT code, 2 runs (98 atoms): 670 to 798 s each on 16 vCPUs (AMD EPYC)."]}